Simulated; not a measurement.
{"formula": "CrMnB", "space_group": "C2/m", "property": "magnetic ground state among collinear orders", "method": {"name": "r²SCAN", "program": "dft", "known_error": "On metals of V to Ni other than oxides and halides in our tests, it told rightly whether a magnet has a net moment or is an antiferromagnet in 82 of 96, made strong magnets' net moments 14% too large on average, and gave moments to 13 of 22 that have no magnetic order. Its competing phases and elements may have used one too. Put on one zero, their energies agreed within 0.13 meV per atom in nine of ten, but about one magnetic run in fifty ended in another state."}, "notes": ["The moments are spins alone, and a site's is that within a sphere whose radius is about 0.4 of its atom's shortest bond.", "r²SCAN puts the magnetic metals Cr, Fe and Co too low in energy beside many of their compounds, so one that has been made can seem unstable, most of all where that element is among its competing phases.", "Plain r²SCAN's moments in the antiferromagnetic metals that we tested were about right where the measured ones are large, but 1 to 2 μB too high where those are about 2 μB or less. Plain r²SCAN also gives moments, small or large, to many metals that have no magnetic order."], "caution": "Some of these results are doubtful; see the notes after them.", "values": {"magnetic_order": "antiferromagnetic", "kind_of_order_is_decided_in_this_method": true, "net_moment_μB_per_formula_unit": 0.0, "site_moments_μB": {"Cr": [1.53, -1.53], "Mn": [2.04, -2.04], "B": [0.09, -0.09]}, "list_of_orders": [{"order": "spins opposed in all of the Cr–Cr pairs at 2.39 Å, all of the Mn–Mn pairs at 2.44 Å, all of the Cr–Cr pairs at 2.46 Å and all of the Mn–Mn pairs at 2.47 Å (0.4 μB on Cr)", "energy_meV_per_magnetic_atom": -95}, {"order": "the ground state's order (spins opposed in all of the Cr–Cr pairs at 2.39 Å, all of the Mn–Mn pairs at 2.44 Å, all of the Cr–Cr pairs at 2.46 Å and none of the Mn–Mn pairs at 2.47 Å)", "energy_meV_per_magnetic_atom": -91}, {"order": "parallel spins (0.1 μB on Cr)", "energy_meV_per_magnetic_atom": 0}]}, "structure": {"cell": {"a": 7.221, "b": 4.281, "c": 5.148, "beta": 134.39}, "sites": [["Cr", "4i", 0.1611, 0, 0.4905], ["Mn", "4i", 0.3277, 0, 0.1684], ["B", "4g", 0, 0.278, 0]], "relaxed_in": "r²SCAN", "starting_structure": "a calculated one, made by putting other elements into a structure from the Materials Project or the Crystallography Open Database and relaxing it with the learned potential PET-OMat"}, "ground_state": {"method": "r²SCAN", "program": "dft", "energy_above_hull_meV_per_atom": 63}, "notes_on_the_results": {"notes": ["By their coarse meshes of k-points, the list's energies can be several meV off.", "The crystal's relaxation began in space group Fmmm with 6 atoms in the primitive cell, and didn't keep that symmetry.", "Spins are opposed in all of the Cr–Cr pairs at 2.40 Å and in all of the Mn–Mn pairs at 2.44 Å.", "This is the lowest state found from 32 collinear starts. The list's distances and energies, per Cr or Mn atom, are from rougher runs with fewer k-points, on one structure close to the final one. With the two compared states relaxed and with the full k-points, this state lies 80 meV per Cr or Mn atom below parallel spins. The order that is lowest in the list ends 5.0 meV per Cr or Mn atom above this one. The list leaves out further states, from +2.5 up."]}}